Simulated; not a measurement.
{"formula": "KLaS2", "space_group": "R-3m", "property": "point defect", "of": {"defect": "interstitial H"}, "method": {"name": "r²SCAN+rVV10 supercell at one k-point, searched from several starting structures in PBEsol, corrected for its size, and set against HSE06's band edges", "program": "VASP 6.6.1, with our DFT code for the band edges and the permittivity, and pydefect 0.10.1 for the correction", "known_error": "Hydrogen's levels were 0.07 eV from measured ones on average in eight semiconductors, though in wide gaps it came out deep where a shallow state is also seen; formation energies were 0.5 eV off for Schottky and Frenkel pairs, nearly all in halides, and a like calculation of neutral oxygen vacancies was 0.8 eV off."}, "notes": ["Charges from +1 to −1 were calculated, in a supercell of 48 atoms whose images lie 11.5 Å apart. There, at one mean-value k-point, away from Γ, VASP relaxed ten defect structures with PBEsol, and then, with r²SCAN+rVV10, the best at each charge that the defect held. A relaxation stops, often at its first step in the second functional, once it is predicted to gain under 4 meV more in the first or 8 meV in the second, and that gain is counted. One that runs out of steps may have up to 50 meV left. The size correction (after Kumagai and Oba) uses a static permittivity of 7.2 to 13.9 by axis.", "Only its likeliest places were calculated, so a lower one may have been missed. Only the nearest neighbours are listed, so longer bonds may be left out. HSE06 often makes so wide a gap too narrow, by a few tenths of an eV or, in the widest, by over 2 eV, so levels may lie further from one edge or both than is given, and one just inside the true gap may be missed. The edges' error also passes into the formation energies of charged states, and of those with a shallow or localised carrier.", "The remaining notes are on the crystal's structure and ground state.", "The gap in r²SCAN+rVV10 is typically 20 to 30% too narrow, by our tests."], "caution": "Some of these results are doubtful; see the notes after them.", "values": {"host_band_gap_eV": 3.49, "stable_charges": [1, -1], "transition_levels": [{"charges": "+1/-1", "above_valence_band_eV": 2.18, "below_conduction_band_eV": 1.31}], "formation_energy_with_fermi_level_at_valence_band_top_eV": {"+1": -0.32, "-1": 4.04}, "formation_energy_with_fermi_level_in_mid_gap_eV": 1.42, "growth_for_these_energies": {"favours_the_defect": "most", "chemical_potentials_from_elements_at_0_K_eV": {"H": -0.71}, "in_equilibrium_with": ["H₂ gas at 1000 K and 1 bar"]}}, "structure": {"cell": {"a": 4.273, "c": 21.747}, "sites": [["K", "3a", 0, 0, 0], ["La", "3b", 0, 0, 0.5], ["S", "6c", 0, 0, 0.2374]], "relaxed_in": "r²SCAN+rVV10", "starting_structure": "a measured one from the Crystallography Open Database"}, "ground_state": {"method": "r²SCAN+rVV10", "program": "our DFT code", "energy_above_hull_meV_per_atom": 0, "magnetic_order": "none"}, "notes_on_the_results": {"notes": ["Aligned by the mean electrostatic potential, HSE06's valence-band top lies 0.34 eV below r²SCAN+rVV10's, and its conduction-band bottom 0.20 eV above r²SCAN+rVV10's, whose gap is 2.95 eV with the supercell's settings. Unless it is said below, a deep level stays put while those edges move, so its depth changes by that edge's shift.", "The level (+1/−1) takes more than one electron at once (negative U), and there the charge 0 lies 0.21 eV higher with its electron self-trapped (and its self-interaction taken out).", "At a charge of +1, it has 1 S at 1.35 Å. At a charge of −1, it has 3 La at 2.38 Å, 4 S at 2.62 to 2.77 Å and 1 K at 2.78 Å.", "The following capture's numbers are only for information, and aren't settled, since one of its two states is never stable. At a charge of 0 the defect can capture a hole from the valence-band top, which frees 2.39 eV. The atoms then move, by 3.5 amu^½ Å in mass-weighted distance, and give 1.35 eV to phonons, so the emission peaks at 1.04 eV. Of that relaxation, 0.23 eV is the correction for the cell's size, mostly for the ions' polarisation beyond it. The motion and its forces are only those within the cell. By the forces that set off that motion, the phonons' mean energy is 137 meV, and so the Huang–Rhys factor is 9.9. That makes the band 1.01 eV wide at half its height in the cold, and 1.02 eV at 300 K. The two states' parabolas cross 0.20 eV up, which is the classical barrier to capture without light. Any error in HSE06's gap passes into these energies. This capture is at the level (+1/0), 2.39 eV above the valence-band top and 1.10 eV below the conduction-band bottom. That isn't among the levels above, since the state at a charge of 0 misses being stable by 0.21 eV where it comes nearest. In that state the electron traps itself. 31% of its orbital is on one S, with 20% on one H and 16% on one La nearby. The S's bond to H, of 1.35 Å, lengthens by 0.30 Å, its 3 bonds to La, of 3.09 to 3.14 Å, shorten by 0.13 Å, and its 3 bonds to K, of 3.23 to 3.34 Å, shorten by 0.07 Å.", "Much of the conduction-band bottom lies on La, whose 4f levels r²SCAN+rVV10 misplaces, so the defect's levels are less sure than usual.", "With the Fermi level at the valence-band top, the formation energy is 2.07 eV at a charge of 0. By these runs that charge is never stable.", "H₂ is taken as no richer than at 1000 K and 1 bar, and all else is at 0 K. Steam and hydrogen's other gaseous compounds are counted only as solids at 0 K, so in a crystal that hydrogen reduces easily the true formation energy is higher. With the Fermi level less than 0.32 eV above the valence-band top its energy is below zero, so it would form until it had pushed the Fermi level back."]}, "run_times": {"this_property": ["Our DFT code, r²SCAN single point, 2 runs (4 atoms): 4 s (108 k-points) and 5 s (392 k-points) on 4 vCPUs (AMD EPYC).", "Our DFT code, r²SCAN single point with band energies, 2 runs (4 atoms, 108 k-points): 5 s (bands at 68 k-points) and 6 s (bands at 8 k-points) on 4 vCPUs (AMD EPYC).", "Our DFT code, HSE06 single point with band energies (4 atoms, 108 k-points, bands at 1 k-point): 20 s on 16 vCPUs (Intel Xeon).", "Our DFT code, r²SCAN single point with band energies (4 atoms, 196 k-points, bands at 4 k-points): 5 s on 4 vCPUs (Intel Xeon).", "Our DFT code, r²SCAN DFPT Γ-point phonons, permittivity and Born charges with their ground state (4 atoms, 108 k-points, further k-points of its own for the field's response): 33 s on 4 vCPUs (Intel Xeon).", "pydefect, finite-size charge corrections, 15 runs: 2 to 3 s each on 4 vCPUs (AMD EPYC), summing to 35 s.", "Its runs, timed or not, include those on the perfect crystal, and any on an element, but not those behind its hull of competing phases."]}}